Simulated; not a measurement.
{"fragment": "TiI2", "formula": "TiI2", "face": "C54-TiSi₂(111)", "about": "Part of a network of reactions for the thermal atomic layer deposition of TiSi2 on itself. The slab was cut from the crystal at rev-vdW-DF2's lattice (a = 4.805, b = 8.267, c = 8.541 Å), and is 6.9 Å thick, with its lowest 42% of atoms held and Si outermost. In rev-vdW-DF2 it had the lowest surface energy of 26 endings of 9 low-index faces that aren't polar, each in its smallest cell, at chemical potentials midway between those of the film's equilibria with its two neighbouring solids. In rev-vdW-DF2's tests of this slab with Cl, CO and an adatom, a finer k-mesh than the energies' moved an energy of adsorption by up to 0.01 eV (1.1%), a wider cell (where the site was the same) by 0.006 eV (0.5%), and more held layers by 0.04 eV (3.5%), where the percentages are of those energies' mean size. The film is taken to be this form of the crystal, though it may grow in another, or be amorphous.", "method": "Plane-wave PAW DFT. rev-vdW-DF2 made the structures and vibrations, from starts that learned potentials proposed, and r²SCAN+rVV10, optB88-vdW and RPBE are single points on those structures. optB88-vdW is close kin to rev-vdW-DF2, so their agreement shows little, and RPBE has no dispersion, so it binds large fragments too weakly. A star marks what is adsorbed. Each fragment is alone in its cell on a clean face, where a film that grows is crowded and rough. Energies are electronic, with no zero-point energy unless they say so. The slab is Ti24Si48, with its lowest 30 atoms held, in a cell of 1.36 nm² by 22.5 Å, with a dipole correction. Its k-mesh is 2×2 shifted for structures and 3×3 for energies, which are extrapolated from a Gaussian smearing of 0.2 eV. Each energy had a search for lower electronic states. rev-vdW-DF2's also tested for a magnet, and the other methods have spin only where it found one. Free molecules and solids were relaxed in rev-vdW-DF2 too, in cells and meshes of their own, and each method has one cutoff for them and the slab. Atoms count as bonded within 1.22 times the sum of their covalent radii plus 0.1 Å, and hollows of different stacking aren't told apart. Wavenumbers are with the slab held still, so by the reduced mass the stretch of a bond to one of its atoms is too low, by up to about half where that atom is much the lighter.", "search": "The learned potential PET-MAD relaxed 112 starts, which were made by docking it at random sites. It then tried 64 changes to the lowest. Another learned potential relaxed 144 more starts. DFT relaxed 5 of the proposed structures.", "known_errors": ["Against 9 binding energies of H, O and small molecules on Ru, Rh and Ir, derived from measurements, the mean absolute error was 0.33 eV (29% of the mean size) in rev-vdW-DF2, 0.49 (43%) in r²SCAN+rVV10, 0.33 (29%) in optB88-vdW and 0.29 (25%) in RPBE. In rev-vdW-DF2, all of them were too strong. RPBE's error is mostly that of NH₃ and two alkanes, which it binds too weakly or not at all. In rev-vdW-DF2, 7 differences between them of over 0.2 eV (0.61 on average) were 25% off, and 100% had the right sign. So rev-vdW-DF2 missed our pass mark (0.2 eV and 25%, with differences under 50% off and 85% right in sign). Trends between faces are barely tested. No measured case had a halogen, a precursor or a large ligand, or was on Mo or a compound.", "In all 26 whole reactions that were checked against tabulated enthalpies (of metal halides, carbonyls and RuO₄), all four methods put the way from the gaseous precursor to the film too far uphill, by a mean 1.6 to 1.9 eV a molecule (47% to 57% of the mean size). Their spread doesn't show this error, and how it's shared among the steps is unknown.", "A random 75 early fragments were searched again, about three times as hard and from another seed. In rev-vdW-DF2 that found a state over 0.1 eV lower (3% of a mean formation energy) in 6 of them, by at most 0.8 eV. The larger ones among them had had about 50 to 65 starts on PET-MAD, where later ones have 112."], "formation_energy_eV": {"reaction": "Ti(solid) + 2 HI(g) → TiI2* + H2(g)", "rev-vdW-DF2": -3.9, "r²SCAN+rVV10": -4.08, "optB88-vdW": -4.0, "RPBE": -3.11, "range": "0.97 eV, 26% of their mean size (0.18 eV without RPBE)", "signs": "agree"}, "in_rev-vdW-DF2": {"bonded": "Ti to 4 Si and 1 Ti; I to 1 Ti", "bonds_to_the_slab_Å": {"Ti1–Si(s)": [2.63, 2.69, 2.73, 2.89], "Ti1–Ti(s)": [2.74], "I3–Ti(s)": [3.05]}, "own_bonds_Å": {"Ti1–I2": 2.63, "Ti1–I3": 2.8}, "bader_charge_e": 0.3, "bader_charges_e": {"Ti1": 1.23, "I2": -0.48, "I3": -0.45}, "work_function_eV": {"clean": 4.68, "with_it": 5.01}, "d_band_centre_of_the_bonded_atoms_when_clean_eV": 1.08, "largest_move_of_a_slab_atom_Å": 0.17, "wavenumbers_cm-1": "18 29 36 62 78 93 164 183 267", "poses_and_their_eV_above_it_on_the_structures_mesh": [["Ti to 4 Si and 1 Ti; I to 1 Ti", 0.0], ["Ti to 4 Si and 2 Ti; I to 1 Ti (×2)", 0.04], ["Ti to 4 Si and 1 Ti; I to 1 Si and 1 Ti", 0.2]], "structure_Å": "Ti1 0.00 0.00 0.83; I2 1.34 0.53 3.03; I3 -2.29 -1.04 2.07; Ti(s) -0.07 0.01 -1.90; Si(s) -1.03 -2.21 -0.72; Si(s) 1.70 1.58 -0.52; Si(s) 1.24 -2.32 0.07; Si(s) -1.90 1.63 0.00; Ti(s) -3.01 -0.67 -0.88"}, "run_times": ["a search for a fragment's poses with the learned potential PET-MAD (75 atoms): 348 s on 16 vCPUs (AMD EPYC).", "relaxations with a learned potential, and not DFT (75 atoms): 6 s on one shared H100.", "rev-vdW-DF2 relaxation of a slab, 6 runs (72 to 75 atoms): 25 to 270 s each on 16 vCPUs (AMD EPYC).", "rev-vdW-DF2 single point on a slab, with a search for lower electronic states, 4 runs (72 to 75 atoms): 15 to 356 s each on 16 vCPUs (AMD EPYC).", "r²SCAN+rVV10 single point on a slab, with a search for lower electronic states, 2 runs (72 to 75 atoms): 68 to 146 s each on 16 vCPUs (AMD EPYC).", "optB88-vdW single point on a slab, with a search for lower electronic states, 2 runs (72 to 75 atoms): 23 to 50 s each on 16 vCPUs (AMD EPYC).", "RPBE single point on a slab, with a search for lower electronic states, 2 runs (72 to 75 atoms): 31 to 41 s each on 16 vCPUs (AMD EPYC).", "rev-vdW-DF2 force constants of an adsorbate by finite differences in the DFT code (75 atoms): 231 s on 16 vCPUs (AMD EPYC)."]}